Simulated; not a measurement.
{"formula": "C14H12N2O", "space_group": "P-1", "property": "relaxed structure and formation energy", "method": {"name": "r²SCAN+rVV10", "program": "dft", "known_error": "On molecular and organic crystals with hydrogen in our tests, none with a Hubbard U, it put 14 formation energies 0.1 eV per atom below their measured enthalpies, and made volumes 5% too small, on average. Its competing phases and elements may have used any of our builds. Put on one zero, their energies agreed within 0.13 meV per atom in nine of ten, but about one magnetic run in fifty ended in another state."}, "notes": ["The hull is built from a list of measured and predicted phases of these elements, in the same method. Most of those were relaxed by a learned potential and then loosely by DFT, which in a few left the potential's cell as it was.", "The formation energy leaves out zero-point energy, which matters with so much hydrogen, and in our tests those of compounds rich in N–H bonds lay 0.06 to 0.19 eV per atom below their measured enthalpies.", "The cohesive energy is relative to free atoms, and not to free molecules.", "An organic compound can lie far above the hull and still keep, since its bonds change only over high barriers.", "The groups are judged by their atoms' distances, and leave out bonds to metals.", "A label such as C1 counts that element's sites, in the structure's order.", "The formation energy is relative to graphite, H₂ molecules, O₂ molecules and N₂ molecules.", "Our list of phases has no other structure of this formula, so none was compared.", "In a crystal of molecules, the gap in r²SCAN+rVV10 was typically 35 to 45% narrower than by G₀W₀ in our tests."], "values": {"formation_energy_eV_per_atom": -0.078, "energy_above_hull_meV_per_atom": 179, "cohesive_energy_eV_per_atom": 5.2, "band_gap_eV": 2.74, "gap_is_direct": false, "least_direct_gap_eV": 2.78, "density_g_per_cm3": 1.34, "volume_Å3_per_atom": 9.56, "magnetic_order": "none", "covalent_groups_of_non_metals_per_formula_unit": {"C14H12N2O": 1}, "dimensions_of_bonding": 0, "is_polar": false, "nearest_neighbours_Å": {"H–N": 1.04, "C–H": 1.08, "C–N": 1.16, "C–O": 1.25, "C–C": 1.39}, "neighbours": {"C1": "1 N at 1.16 Å and 1 C at 1.41 Å (N–C–C 177°)", "C2, C3, C4 and C8": "3 C at 1.39 to 1.50 Å", "C5 and C10": "3 H at 1.09 to 1.10 Å and 1 C at 1.49 to 1.50 Å", "C6": "1 N at 1.35 Å and 2 C at 1.39 and 1.49 Å", "C7, C11, C12, C13 and C14": "1 H at 1.08 to 1.09 Å and 2 C at 1.39 to 1.40 Å (C–C–C 120 to 121°)", "C9": "1 O at 1.25 Å, 1 N at 1.37 Å and 1 C at 1.43 Å", "H1, H2, H3, H4, H5, H6, H7, H8, H9, H10 and H11": "1 C at 1.08 to 1.10 Å", "H12": "1 N at 1.04 Å, facing 1 O at 1.70 Å (N–H···O 172°)", "O": "1 C at 1.25 Å", "N1": "1 C at 1.16 Å", "N2": "1 H at 1.04 Å and 2 C at 1.35 and 1.37 Å (C–N–C 125°)"}, "lowest_mixture_of_other_formulas": [{"formula": "C", "share_of_atoms": 0.448}, {"formula": "NH3·H2O", "space_group": "Pbca", "share_of_atoms": 0.241, "formation_energy_eV_per_atom": -0.675}, {"formula": "CH4", "space_group": "I-43m", "share_of_atoms": 0.172, "formation_energy_eV_per_atom": -0.258, "structure_is_from": "the Materials Project"}, {"formula": "NH3", "space_group": "P2_13", "share_of_atoms": 0.138, "formation_energy_eV_per_atom": -0.365, "structure_is_from": "the Materials Project"}], "energy_above_that_mixture_meV_per_atom": 179}, "structure": {"cell": {"a": 7.238, "b": 9.366, "c": 9.415, "alpha": 119.21, "beta": 95.59, "gamma": 88.77}, "sites": [["C", "2i", -0.0007, 0.118, 0.2993], ["C", "2i", 0.0263, 0.703, 0.266], ["C", "2i", 0.0404, 0.168, 0.7603], ["C", "2i", 0.0642, 0.979, 0.3081], ["C", "2i", 0.0754, 0.4588, 0.8058], ["C", "2i", 0.1962, 0.7267, 0.3583], ["C", "2i", 0.2104, 0.156, 0.9961], ["C", "2i", 0.2142, 0.1868, 0.8651], ["C", "2i", 0.2428, 0.9991, 0.3967], ["C", "2i", 0.2855, 0.5981, 0.3886], ["C", "2i", 0.3698, 0.1769, 0.0998], ["C", "2i", 0.3816, 0.238, 0.8392], ["C", "2i", 0.4585, 0.7445, 0.0586], ["C", "2i", 0.4635, 0.7739, 0.9278], ["H", "2i", -0.0205, 0.5592, 0.8412], ["H", "2i", 0.08, 0.1212, 0.0199], ["H", "2i", 0.1594, 0.4646, 0.7181], ["H", "2i", 0.1852, 0.5367, 0.4213], ["H", "2i", 0.1679, 0.4804, 0.9131], ["H", "2i", 0.3407, 0.5046, 0.2769], ["H", "2i", 0.3286, 0.7071, 0.081], ["H", "2i", 0.3637, 0.1559, 0.2029], ["H", "2i", 0.3381, 0.7591, 0.8482], ["H", "2i", 0.3853, 0.2616, 0.7378], ["H", "2i", 0.3998, 0.6498, 0.4853], ["H", "2i", 0.4265, 0.8791, 0.4795], ["O", "2i", 0.3486, 0.1218, 0.4503], ["N", "2i", 0.0492, 0.7633, 0.7009], ["N", "2i", 0.2941, 0.8693, 0.42]], "relaxed_in": "r²SCAN+rVV10", "before_relaxation": {"source": "a measured one from the Crystallography Open Database", "space_group": "P-1", "cell": {"a": 7.407, "b": 9.439, "c": 9.72, "alpha": 116.4, "beta": 97.85, "gamma": 90.41}, "sites": [["C", "2i", 0.0022, 0.1109, 0.2956], ["C", "2i", 0.0221, 0.7032, 0.2693], ["C", "2i", 0.0408, 0.1691, 0.7578], ["C", "2i", 0.0638, 0.9742, 0.3087], ["C", "2i", 0.0877, 0.4548, 0.8001], ["C", "2i", 0.1896, 0.7245, 0.3597], ["C", "2i", 0.2071, 0.1712, 0.998], ["C", "2i", 0.215, 0.187, 0.8637], ["C", "2i", 0.2418, 0.9947, 0.3977], ["C", "2i", 0.2762, 0.6008, 0.3974], ["C", "2i", 0.3658, 0.1896, 0.1007], ["C", "2i", 0.3827, 0.2207, 0.8334], ["C", "2i", 0.4594, 0.763, 0.0642], ["C", "2i", 0.4685, 0.7784, 0.9312], ["H", "2i", 0.0191, 0.536, 0.867], ["H", "2i", 0.095, 0.1483, 0.0195], ["H", "2i", 0.1134, 0.4787, 0.7182], ["H", "2i", 0.1987, 0.5691, 0.4519], ["H", "2i", 0.2005, 0.45, 0.8591], ["H", "2i", 0.2927, 0.5104, 0.3029], ["H", "2i", 0.3467, 0.7415, 0.0858], ["H", "2i", 0.3595, 0.1801, 0.1912], ["H", "2i", 0.3622, 0.767, 0.8629], ["H", "2i", 0.3898, 0.2326, 0.7442], ["H", "2i", 0.3928, 0.6434, 0.4616], ["H", "2i", 0.41, 0.876, 0.468], ["O", "2i", 0.3476, 0.1166, 0.4511], ["N", "2i", 0.0451, 0.7764, 0.7098], ["N", "2i", 0.2911, 0.8655, 0.4191]]}}, "measured": ["Measured at an unlisted temperature: a = 7.407 Å, b = 9.439 Å, c = 9.720 Å, α = 116.40°, β = 97.85° and γ = 90.41° (Rai et al., RSC Adv., 2014; COD 7235707). The relaxed volume is 7.8% smaller. In the measured cell, the relaxed fractional coordinates put every atom but H within 0.16 Å of its measured place, and every H within 0.57 Å. A measured place of H is often rough, above all where it was found with X-rays, which hardly see H and put it too near the atom that it is bonded to."], "notes_on_the_results": {"notes": ["DFT reaches this structure both by itself and after a learned potential has taken the relaxation's first steps. No distortion of lower symmetry was looked for, except any that an order of spins or orbitals brings, so the crystal may be unstable against one.", "Its volume ends 8% smaller than in the measured structure from which it began. The calculation leaves out thermal and zero-point expansion.", "The strongest bonds, judged by their lengths, form separate C₁₄H₁₂ON₂ groups, and the shortest contact between those is H–O at 1.70 Å. Between atoms other than H it is O–N at 2.74 Å.", "No moments survive from a start with parallel spins.", "The band gap is indirect, from the zone-boundary point k = (0, 0, 0.5) to the zone-boundary point k = (0, 0.5, −0.5). The least direct gap lies at the zone-boundary point k = (0, 0, 0.5). Here k is in the reciprocal axes of the conventional cell."]}, "run_times": {"relaxation_and_ground_state": ["The learned potential PET-MAD, first guess at the structure, which DFT may not use (58 atoms): 35 s on 4 vCPUs (AMD EPYC).", "r²SCAN+rVV10 single point, 2 runs (58 atoms, 18 k-points, spin-polarised): 7 to 25 s each on 16 vCPUs.", "r²SCAN+rVV10 relaxation, 5 runs (58 atoms): from 9 s (24 k-points, 2 steps) to 32 s (18 k-points, 15 steps) on 16 vCPUs, summing to 96 s.", "r²SCAN+rVV10 single point with band energies, 2 runs (58 atoms, 24 k-points): 15 s (bands at 106 k-points) and 18 s (bands at 29 k-points) on 16 vCPUs.", "Together these used 45 vCPU-minutes."]}}